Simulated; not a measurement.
{"formula": "Y3CuSn3", "space_group": "C2/m", "property": "Mössbauer parameters", "of": {"nucleus": "119Sn"}, "method": {"name": "r²SCAN", "program": "dft", "known_error": "In our tests its isomer shifts missed 27 measured ones by 0.12 mm/s on average, and its splittings were typically a quarter off, and too large for tin(II)."}, "notes": ["The parameters are for atoms at rest. Velocities are for the γ ray of 23.87 keV. The splitting has the sign of eQVzz, for the excited level's tabulated quadrupole moment Q of −132 mb (Stone, IAEA, INDC(NDS)-0833, 2021). A site's number counts its element's sites in the structure's order.", "The isomer shift is against CaSnO₃ or SnO₂, from the density at the nucleus by a straight line that is fitted to the measured shifts of 27 sites. How well it ranks similar crystals hasn't been tested.", "Spin–orbit coupling is left out, which can move the gradients at and beside Sn. In our tests it moved some heavy elements' by next to nothing, and Bi's in Bi₂Se₃ by over half."], "values": {"sites": {"Sn1": {"isomer_shift_mm_per_s": 1.76, "quadrupole_splitting_mm_per_s": -1.39, "Vzz_1e21_V_per_m2": 16.5, "asymmetry": 0.3, "Vzz_axis": "along a"}, "Sn2": {"isomer_shift_mm_per_s": 1.89, "quadrupole_splitting_mm_per_s": 1.14, "Vzz_1e21_V_per_m2": -13.5, "asymmetry": 0.33, "Vzz_axis": "along b"}, "Sn3": {"isomer_shift_mm_per_s": 1.79, "quadrupole_splitting_mm_per_s": -1.17, "Vzz_1e21_V_per_m2": 13.4, "asymmetry": 0.57, "Vzz_axis": "at 70° to its shortest bond (to Cu)"}}, "mean_isomer_shift_mm_per_s": 1.81}, "structure": {"cell": {"a": 11.203, "b": 4.461, "c": 14.808, "beta": 109.61}, "sites": [["Y", "4i", 0.0305, 0, 0.3842], ["Y", "4i", 0.0964, 0, 0.9211], ["Y", "4i", 0.2393, 0, 0.2298], ["Cu", "4i", 0.2675, 0, 0.6091], ["Sn", "4i", 0.3536, 0, 0.4536], ["Sn", "4i", 0.3693, 0, 0.9235], ["Sn", "4i", 0.4743, 0, 0.7633]], "relaxed_in": "r²SCAN", "starting_structure": "a calculated one from the Alexandria database"}, "ground_state": {"method": "r²SCAN", "program": "dft", "energy_above_hull_meV_per_atom": 41, "magnetic_order": "none"}, "notes_on_the_results": {"notes": ["By Löwdin's projections, Sn1's valence shell holds 1.40 s and 3.25 p electrons, of which the p orbital along the axis of Vzz holds 0.93 electrons, and the two across it 1.16 each on average; Sn2's valence shell holds 1.34 s and 3.09 p electrons, of which the p orbital along the axis of Vzz holds 1.15 electrons, and the two across it 0.97 each on average; Sn3's valence shell holds 1.35 s and 3.22 p electrons, of which the p orbital along the axis of Vzz holds 0.92 electrons, and the two across it 1.15 each on average. These counts move charge from anions to cations, so they compare only between sites with like neighbours, and to about 0.03 electron. In our tests such counts followed large changes of a gradient, but not always those of about 10%. In a few test crystals an s electron was worth about +3.6 mm/s of shift, and a p electron −0.4."]}, "run_times": {"this_property": ["r²SCAN single point with electric field gradients, 2 runs (14 atoms): 21 s (288 k-points) and 24 s (576 k-points) on 16 vCPUs (AMD EPYC).", "r²SCAN single point (14 atoms, 288 k-points): 31 s on 16 vCPUs (Intel Xeon).", "Together these used 20 vCPU-minutes."]}}